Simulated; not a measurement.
{"formula": "RbNa2NbO4", "space_group": "I-42m", "property": "band gap", "method": {"name": "HSE06, without phonons or spin–orbit coupling, but for the values that name the coupling", "program": "dft"}, "notes": ["Coordinates of k are in the reciprocal axes of the conventional cell."], "values": {"band_gap_eV": 5.74, "gap_type": "indirect", "valence_top_at": "zone-boundary point k = (0.5, 0.5, 0)", "conduction_bottom_at": "Γ", "least_direct_gap_eV": 5.86, "least_direct_gap_at": "Γ", "band_gap_with_spin_orbit_eV": 5.74}, "structure": {"cell": {"a": 5.923, "c": 7.642}, "sites": [["Rb", "2a", 0, 0, 0], ["Na", "4d", 0, 0.5, 0.25], ["Nb", "2b", 0, 0, 0.5], ["O", "8i", 0.1814, 0.1814, 0.3603]], "relaxed_in": "r²SCAN", "starting_structure": "a calculated one from the Alexandria database"}, "ground_state": {"method": "r²SCAN", "program": "dft", "energy_above_hull_meV_per_atom": 20, "band_gap_eV": 4.77, "magnetic_order": "none"}, "notes_on_the_results": {"notes": ["Spin–orbit coupling doesn't change the gap in r²SCAN on this structure, and so is taken not to change HSE06's."], "on_the_method": {"known_error": "In our tests on 35 oxides of early transition metals to which it gave over 4 eV, HSE06's gap was always wider than the measured one, mostly an edge of absorption, by 1.0 eV on average."}}, "run_times": {"this_property": ["HSE06 single point with band energies (8 atoms, 75 k-points, bands at 5 k-points): 16 s on 16 vCPUs (Intel Xeon).", "r²SCAN+SOC single point with band energies (8 atoms, 75 k-points, with a search for the band edges over many further k-points): 19 s on 16 vCPUs (Intel Xeon).", "Together these used 9.3 vCPU-minutes.", "Of these, the runs added for a study of the band edges with spin–orbit coupling (methods run: r²SCAN+SOC) used 5.1 vCPU-minutes.", "A calculation may also rest on runs that weren't added for it."]}}